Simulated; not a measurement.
{"formula": "TbN", "space_group": "Fm-3m", "property": "relaxed structure and formation energy", "method": {"name": "r²SCAN", "program": "our DFT code", "known_error": "On compounds of trivalent lanthanides with 4f in the core in our tests, it missed measured volumes by 1.5% and five formation enthalpies by 0.1 eV per atom on average. Its competing phases and elements may have used one too. Put on one zero, their energies agreed within 0.13 meV per atom in nine of ten, but about one magnetic run in fifty ended in another state."}, "notes": ["A learned potential took the relaxation's first steps, and DFT finished it. No distortion of lower symmetry was looked for, except any that an order of spins or orbitals brings, so the crystal may be unstable against one.", "The hull is built from a list of measured and predicted phases of these elements, in the same method. Most of those were relaxed by a learned potential and then loosely by DFT, which in a few left the potential's cell as it was.", "Tb is calculated as trivalent, with its 4f electrons held in the core, so their moment and levels are left out. Its PAW file is pslibrary's, regenerated with an added f projector that was set by agreement with VASP."], "values": {"formation_energy_eV_per_atom": -1.93, "energy_above_hull_meV_per_atom": 0, "band_gap_eV": null, "gap_is_direct": null, "least_direct_gap_eV": null, "density_g_per_cm3": 9.61, "volume_Å3_per_atom": 14.94, "magnetic_order_without_4f_moments": "none", "dimensions_of_bonding": 3, "is_polar": false, "nearest_neighbours_Å": {"Tb–N": 2.46}, "neighbours": {"Tb": "6 N at 2.46 Å and 12 Tb at 3.48 Å [TbN₆ octahedron]", "N": "6 Tb at 2.46 Å"}, "lowest_mixture_of_other_formulas": [{"formula": "Tb6N5", "space_group": "C2/m", "share_of_atoms": 0.917, "formation_energy_eV_per_atom": -1.751, "structure_is_from": "Alexandria"}, {"formula": "N2", "space_group": "Pa-3", "share_of_atoms": 0.083, "formation_energy_eV_per_atom": -0.016, "structure_is_from": "the Materials Project"}], "energy_above_that_mixture_meV_per_atom": -324}, "measured": ["Measured at an unlisted temperature: a = 4.933 Å (Wyckoff, Crystal Structures, volume 1, 1963; COD 9008735). The relaxed volume is 0.4% smaller.", "The measured magnetic order is ferromagnetic, at 1.3 K, by neutron diffraction (Wilkinson et al., Journal of Applied Physics, 1960). The calculation holds the 4f electrons of Tb in the core, and so leaves out their moments.", "The measured Curie temperature is about 43 K, by neutron diffraction (Wilkinson et al., Journal of Applied Physics, 1960). The calculation holds the 4f electrons of Tb in the core, and so leaves out their moments.", "The measured bulk modulus is 176 ± 7 GPa, by x-ray diffraction under pressure, on a powder (Jakobsen et al., Solid State Communications, 2002).", "A real order can be non-collinear, or repeat over a longer distance than any of the few arrangements that are calculated.", "Measured: density 9.55 g/cm³ (cubic, 298 K).", "Measured: density 9.57 g/cm³ (X-ray density).", "Measured: formation enthalpy -350 kJ/mol (powder, 298 K, oxide melt solution calorimetry).", "Measured: volume 15.01 Å³/atom (diffraction)."], "structure": {"cell": {"a": 4.926}, "sites": [["Tb", "4a", 0, 0, 0], ["N", "4b", 0.5, 0.5, 0.5]], "relaxed_in": "r²SCAN", "before_relaxation": {"source": "a measured one from the Crystallography Open Database", "space_group": "Fm-3m", "cell": {"a": 4.933}, "sites": [["Tb", "4a", 0, 0, 0], ["N", "4b", 0.5, 0.5, 0.5]]}}, "notes_on_the_results": {"notes": ["The formation energy is relative to hcp Tb (with weak ferromagnetic 5d moments in r²SCAN; another order or stacking of that metal may lie slightly lower) and N₂ molecules.", "Learned potentials relaxed some other structures of this formula and put them higher, and DFT didn't calculate them. The nearest is in space group P6_3/mmc, and is estimated to lie about 100 meV per atom higher.", "The relaxed crystal is itself among the listed phases, one from the Materials Project, and the Materials Project or the COD lists a sample in its space group.", "Formation energies here have false steps from one lanthanide to the next. The energy above the hull mostly cancels these steps. These calculations overstate the lanthanides' contraction. In our r²SCAN tests against measured cells, insulators' volumes were typically 2% too large with Pr or Nd and 1 to 2% too small with Dy to Tm, against 0.5% too large with Y, La or Lu.", "No moments survive from a start with parallel spins."]}, "run_times": {"relaxation_and_ground_state": ["Our DFT code, r²SCAN single point, 5 runs (2 atoms): from 3 s (14×14×14 k-mesh) to 5 s (7×7×7 k-mesh, spin-polarised, light settings) on 4 vCPUs (AMD EPYC), summing to 21 s.", "Our DFT code, r²SCAN relaxation (2 atoms, 9×9×9 k-mesh, 5 steps): 6 s on 4 vCPUs (AMD EPYC).", "Our DFT code, r²SCAN single point with band energies, 2 runs (2 atoms, 9×9×9 k-mesh): 2 s (bands at 13 k-points) and 5 s (bands at 133 k-points) on 4 vCPUs (AMD EPYC).", "Together these used 2.3 vCPU-minutes."]}}